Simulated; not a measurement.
{"formula": "Ba4ZnNb3O12", "space_group": "Im-3m", "property": "orbital make-up of the electronic states", "method": {"name": "r²SCAN, with Löwdin's projections of the states", "program": "our DFT code", "known_error": "In our tests on 61 crystals, our DFT code and VASP agreed within 0.05 eV on a centre and 1 point on a share nine times in ten, but another choice of orbitals often changes a share by 10 to 60% of itself, and typically moves a centre by 0.1 eV, or by 0.3 for an early metal's d and 0.7 for a metal's p."}, "notes": ["Our DFT code projects the states on free atoms' orbitals, made orthogonal by Löwdin's method, and our own script averages over energy, so counts and shares are approximate.", "A shell's centre is the mean energy of the middle 80% of its filled states, over all its element's atoms, and its marks are the means around their 10% and 90% points. Its count includes its share of the bonds, so a formally empty shell has one too.", "What a shell has below the lowest energy that is counted, as in the 2s bands of N, O and F, is left out, so its count can be short.", "In our tests against measurement (in arXiv:1505.05245 and arXiv:2007.11150), r²SCAN put the d states of Zn and Cd 1.6 to 3.2 eV too high.", "Energies are from the Fermi level, and states are counted down to −12 eV, or −17 for Ba 5p and Zn 3d. A shell may have gaps between its marks, so its centre is a mean and needn't be a level. Weight in a distant band can pull a mark far out, and the centre too.", "Densities of states are of both spins, and are converged to about 5%, except beside narrow peaks and in dips. Those at the Fermi level are averaged over about 0.1 eV, so beside a steep edge they take in its tail.", "The rest of the states lies in shells that aren't named, such as most elements' outer s, or in no orbital, as between the atoms. Most metals' empty p shells aren't projected on, so their neighbours' counts and shares take in part of that weight.", "The empty d shell of Ba is projected on for the shares, and not for the counts.", "The d shell of Ba is wide enough to take in part of the neighbours' states, so its weight at the Fermi level can be too high.", "These states are calculated without spin–orbit coupling, which would split Ba 5p.", "The remaining notes are on the crystal's structure and ground state.", "Without a U, r²SCAN can turn an insulating oxide or halide with moments into a metal.", "r²SCAN can give a metal moments that are too large, or that the real one lacks, and can choose the wrong order."], "caution": "The crystal's structure or ground state is in some doubt; see the notes after the results.", "values": {"filled_shells": {"Ba 5p": {"electrons_per_atom": 5.9, "centre_eV": -13.59, "lower_mark_eV": -13.9, "upper_mark_eV": -12.2}, "Zn 3d": {"electrons_per_atom": 9.9, "centre_eV": -7.0, "lower_mark_eV": -7.7, "upper_mark_eV": -4.8}, "Nb 4d": {"electrons_per_atom": 2.7, "centre_eV": -6.25, "lower_mark_eV": -7.9, "upper_mark_eV": -2.3}, "O 2p": {"electrons_per_atom": 5.0, "centre_eV": -5.15, "lower_mark_eV": -7.3, "upper_mark_eV": -3.7}}, "states_at_the_fermi_level_per_eV_per_atom": 0.25, "mean_states_per_eV_per_atom_in_ranges_from_the_fermi_level": {"−1.5 to 0 eV": 0.034, "−0.3 to 0 eV": 0.16, "0 to 0.3 eV": 0.38, "0 to 1.5 eV": 0.35}, "shares_at_the_fermi_level_percent": {"Nb 4d": 74, "O 2p": 20, "Ba 5d": 4, "the rest": 2}, "states_at_the_fermi_level_per_eV_per_atom_of_its_element": {"Ba 5d": 0.045, "Zn 3d": 0.007, "Nb 4d": 1.22, "O 2p": 0.083}}, "structure": {"cell": {"a": 8.199}, "sites": [["Ba", "8c", 0.25, 0.25, 0.25], ["Zn", "2a", 0, 0, 0], ["Nb", "6b", 0, 0.5, 0.5], ["O", "12d", 0.25, 0, 0.5], ["O", "12e", 0.2614, 0, 0]], "relaxed_in": "r²SCAN", "starting_structure": "a calculated one from the Alexandria database"}, "ground_state": {"method": "r²SCAN", "program": "our DFT code", "energy_above_hull_meV_per_atom": 43, "magnetic_order": "ferromagnetic"}, "notes_on_the_results": {"notes": ["Within 1.5 eV of the Fermi level the density of states, per eV and atom and averaged over about 0.1 eV, is highest (0.81) at the upper end of that range. Unaveraged, it is under 0.002, as in a gap or a very light band, from about −2.78 to −0.38 eV.", "The remaining notes are on the crystal's structure and ground state.", "The ground state's Fermi level lies about 0.4 eV above a gap of about 2.4 eV, with 1 electron between them for every 20 atoms. A functional without exact exchange, or a high symmetry, can spread out a carrier that the real crystal traps."]}, "run_times": {"this_property": ["Our DFT code, r²SCAN single point with density of states, 2 runs (20 atoms, 6×6×6 k-mesh, 12×12×12 k-mesh for the density of states, spin-polarised): 37 to 43 s each on 16 vCPUs (AMD EPYC).", "Of these, the runs added for the analysis of the shells (methods run: r²SCAN) used 11 vCPU-minutes.", "Of these, the runs added for the analysis of the Fermi level (methods run: r²SCAN) used 9.9 vCPU-minutes.", "A calculation may also rest on runs that weren't added for it."]}}